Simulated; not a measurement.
{"formula": "TlErS2", "space_group": "R-3m", "property": "Seebeck coefficient against doping and temperature", "of": {"carriers": "electrons"}, "method": {"name": "Boltzmann equation at a constant relaxation time, on r²SCAN's bands with spin–orbit coupling and without rVV10", "program": "VASP 6.6.1 and BoltzTraP2 26.3.1", "known_error": "In our only tests with gaps over 1 eV in r²SCAN, on three oxides and TiCoSb, whose gaps reach 2.2 eV, it fell short of all 14 measured coefficients, typically by a third."}, "notes": ["The bands are VASP's, with its own PAW files, since our DFT code can't give spin–orbit coupling with the PAW files that we made to hold 4f in the core. So their gap without the coupling can differ from the ground state's.", "BoltzTraP2 interpolated the bands from 192 k-points that symmetry leaves distinct, and misses further points near the edges by about 1 meV.", "Each mass is that of one parabolic band with as many electrons and the same conductivity or Seebeck coefficient.", "The values without an axis are for grains of all orientations side by side.", "While one sign of carrier conducts, the coefficient depends on how the relaxation time changes with energy, and not on its length. The second set of values has scattering in proportion to the density of states, which in doped crystals missed measurements by more, nearly always falling short, and sometimes had the wrong sign.", "Doping only moves the Fermi level in the static crystal's bands, which is crude at 10²¹ per cm³. Phonon drag and polarons are left out, and whether the crystal can be so doped or so heated isn't calculated.", "The remaining notes are on the crystal's structure and ground state.", "Er is calculated as trivalent, with its 4f electrons held in the core, so their moment and levels are left out. Its PAW file is pslibrary's, regenerated with an added f projector that was set by agreement with VASP.", "The gap in r²SCAN+rVV10 is typically 20 to 30% too narrow, by our tests.", "With spin–orbit coupling a gap in r²SCAN+rVV10 is usually too narrow, so it needn't be nearer the real one than the gap without.", "The ground state's values with spin–orbit coupling are our DFT code's without it, plus the changes that VASP finds in r²SCAN, since our DFT code can't add it with our PAW files that hold 4f electrons in the core."], "caution": "Some of these results are doubtful; see the notes after them.", "values": {"net_doping_per_cm3": [1e+18, 1e+19, 1e+20, 1e+21], "seebeck_coefficient_microvolt_per_K": {"300 K": [-601, -403, -210, -62], "600 K": [-684, -486, -290, -113], "900 K": [-733, -535, -338, -153]}, "seebeck_coefficient_with_scattering_by_density_of_states_microvolt_per_K": {"300 K": [-561, -364, -177, -40], "600 K": [-642, -444, -249, -73], "900 K": [-682, -486, -289, -102]}, "seebeck_coefficient_by_axis_microvolt_per_K": {"a": {"300 K": [-608, -410, -217, -67], "600 K": [-694, -496, -300, -123], "900 K": [-747, -549, -352, -167]}, "c": {"300 K": [-592, -394, -202, -53], "600 K": [-669, -471, -275, -96], "900 K": [-711, -513, -316, -127]}}, "conductivity_over_relaxation_time_1e18_per_ohm_m_s": {"300 K": [0.028, 0.28, 2.8, 30], "600 K": [0.029, 0.29, 2.9, 29], "900 K": [0.028, 0.28, 2.8, 27]}, "conductivity_over_relaxation_time_by_axis_1e18_per_ohm_m_s": {"a": {"300 K": [0.023, 0.23, 2.4, 28], "600 K": [0.026, 0.26, 2.6, 28], "900 K": [0.027, 0.27, 2.7, 27]}, "c": {"300 K": [0.037, 0.37, 3.7, 34], "600 K": [0.035, 0.35, 3.5, 31], "900 K": [0.032, 0.32, 3.1, 28]}}, "undoped_seebeck_coefficient_microvolt_per_K": {"900 K": 335}, "undoped_seebeck_coefficient_with_scattering_by_density_of_states_microvolt_per_K": {"900 K": 822}, "undoped_seebeck_coefficient_by_axis_microvolt_per_K": {"a": {"900 K": 129}, "c": {"900 K": 515}}, "undoped_conductivity_over_relaxation_time_1e18_per_ohm_m_s": {"900 K": 0.00065}, "undoped_conductivity_over_relaxation_time_by_axis_1e18_per_ohm_m_s": {"a": {"900 K": 0.00046}, "c": {"900 K": 0.001}}, "undoped_carriers_of_each_sign_per_cm3": {"900 K": 6800000000000000.0}, "fermi_level_above_the_conduction_band_bottom_eV": {"300 K": [-0.12, -0.05, 0.01, 0.17], "600 K": [-0.28, -0.16, -0.04, 0.15], "900 K": [-0.47, -0.29, -0.11, 0.12]}, "conductivity_mass_in_electron_masses": {"300 K": [1.0, 1.0, 0.99, 0.94], "600 K": [0.98, 0.97, 0.97, 0.97], "900 K": [1.0, 1.0, 1.0, 1.0]}, "seebeck_mass_in_electron_masses": {"300 K": [2.3, 2.3, 2.3, 2.1], "600 K": [2.2, 2.2, 2.2, 2.1], "900 K": [2.1, 2.1, 2.1, 2.1]}, "highest_power_factor_over_relaxation_time_1e10_W_per_m_K2_s": {"300 K": 14, "600 K": 38, "900 K": 64}, "doping_at_that_power_factor_per_cm3": {"300 K": 3e+20, "600 K": 7e+20, "900 K": 1e+21}, "seebeck_coefficient_at_that_power_factor_microvolt_per_K": {"300 K": -136, "600 K": -141, "900 K": -153}, "gap_of_these_bands_eV": 1.53}, "structure": {"cell": {"a": 3.945, "c": 22.391}, "sites": [["Tl", "3a", 0, 0, 0], ["Er", "3b", 0, 0, 0.5], ["S", "6c", 0, 0, 0.2326]], "relaxed_in": "r²SCAN+rVV10", "starting_structure": "a measured one from the Crystallography Open Database"}, "ground_state": {"method": "r²SCAN+rVV10", "program": "our DFT code", "energy_above_hull_meV_per_atom": 0, "magnetic_order_without_4f_moments": "none"}, "notes_on_the_results": {"notes": ["The bands have a gap of 1.53 eV, against a gap of 1.65 eV without spin–orbit coupling. The 4f electrons of Er are held in the core. That leaves out their moments, which would scatter the carriers, and their levels, which may lie in the gap and trap them.", "Within 0.3 eV of their bottom, the conduction bands have minima at the zone-boundary point k = (0, 0.5, 1) (3 valleys). Here k is in the reciprocal axes of the conventional cell. Valleys with a barrier of under 15 meV between them count as one.", "The undoped values hang on the gap, and the coefficient above all on the assumption that electrons and holes have the same relaxation time. At 900 K they hold only for a perfect crystal, since a real one's defects can outnumber so few carriers. At 900 K the coefficient can be tens of μV/K off, since the sums count no state over 18 kT from the Fermi level. At 300 and 600 K the gap is too wide for the sums to give them.", "The highest power factor is sought among the dopings of 10¹⁷ to 10²¹ per cm³ that give the coefficient the carriers' own sign, and leave the Fermi level within 0.5 eV of the gap. At 900 K it is still rising at one of those limits.", "The remaining notes are on the crystal's structure and ground state.", "The ground state's band edges weren't searched for again with spin–orbit coupling, so its gap with that may be too wide."]}, "run_times": {"this_property": ["VASP, r²SCAN single point, 2 runs (4 atoms): 18 s (49 k-points, light settings) and 39 s (242 k-points) on 4 vCPUs (AMD EPYC).", "VASP, r²SCAN single point with band energies (4 atoms, 100 k-points, bands at 149 k-points): 3.1 min on 4 vCPUs (AMD EPYC).", "VASP, r²SCAN+SOC single point with band energies, 4 runs (4 atoms, 100 k-points): from 4.1 min (bands at 3 k-points) to 18 min (bands at 121 k-points) on 4 vCPUs (AMD EPYC), summing to 41 min.", "BoltzTraP2, band interpolation and Boltzmann transport (4 atoms, 5 bands, 192 irreducible k-points): 12 s on 4 vCPUs (Intel Xeon).", "BoltzTraP2, band interpolation and search for valleys (4 atoms, 5 bands, 192 irreducible k-points): 9 s on 4 vCPUs (Intel Xeon).", "Together these used 3.1 vCPU-hours."]}}